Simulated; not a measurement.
{"formula": "HoY4N5", "space_group": "I4/mmm", "property": "relaxed structure and formation energy", "method": {"name": "r²SCAN", "program": "our DFT code", "known_error": "On compounds of trivalent lanthanides with 4f in the core in our tests, it missed measured volumes by 1.5% and five formation enthalpies by 0.1 eV per atom on average. Its competing phases and elements may have used any of our builds. Put on one zero, their energies agreed within 0.13 meV per atom in nine of ten, but about one magnetic run in fifty ended in another state."}, "notes": ["A learned potential took the relaxation's first steps, and DFT finished it. No distortion of lower symmetry was looked for, except any that an order of spins or orbitals brings, so the crystal may be unstable against one.", "The hull is built from a list of measured and predicted phases of these elements, in the same method. Most of those were relaxed by a learned potential and then loosely by DFT, which in a few left the potential's cell as it was.", "A label such as Y1 counts that element's sites, in the structure's order.", "Our list of phases has no other structure of this formula, so none was compared.", "Ho is calculated as trivalent, with its 4f electrons held in the core, so their moment and levels are left out. Its PAW file is pslibrary's, regenerated with an added f projector that was set by agreement with VASP.", "Holding 4f in the core leaves false steps in formation energy from one lanthanide to the next. The energy above the hull mostly cancels these steps. A frozen 4f shell overstates the lanthanides' contraction. In our r²SCAN tests against measured cells, insulators' volumes were typically 2% too large with Pr or Nd and 1 to 2% too small with Dy to Tm, against 0.5% too large with Y, La or Lu."], "caution": "Some of these results are doubtful; see the notes after them.", "values": {"formation_energy_eV_per_atom": -1.975, "energy_above_hull_meV_per_atom": 1, "band_gap_eV": 0.55, "gap_is_direct": false, "least_direct_gap_eV": 0.65, "density_g_per_cm3": 6.72, "volume_Å3_per_atom": 14.59, "magnetic_order_without_4f_moments": "none", "dimensions_of_bonding": 3, "is_polar": false, "nearest_neighbours_Å": {"Ho–N": 2.43, "Y–N": 2.43}, "neighbours": {"Ho": "6 N (2 at 2.43 and 4 at 2.44 Å), 8 Y at 3.45 Å and 4 Ho at 3.46 Å [HoN₆ octahedron]", "Y1": "6 N (4 at 2.44, 1 at 2.45 and 1 at 2.46 Å) and 12 Y at 3.46 Å [YN₆ octahedron]", "Y2": "6 N (1 at 2.43, 4 at 2.44 and 1 at 2.45 Å), 4 Ho at 3.45 Å and 8 Y at 3.46 Å [YN₆ octahedron]", "N1": "2 Y at 2.43 Å and 4 Ho at 2.44 Å", "N2": "1 Ho at 2.43 Å and 5 Y (4 at 2.44 and 1 at 2.46 Å)", "N3": "6 Y (4 at 2.44 and 2 at 2.45 Å)"}, "lowest_mixture_of_other_formulas": [{"formula": "YN", "space_group": "Fm-3m", "share_of_atoms": 0.8, "formation_energy_eV_per_atom": -1.959, "structure_is_from": "the Materials Project"}, {"formula": "HoN", "space_group": "Fm-3m", "share_of_atoms": 0.2, "formation_energy_eV_per_atom": -2.043, "structure_is_from": "the Materials Project"}], "energy_above_that_mixture_meV_per_atom": 1}, "structure": {"cell": {"a": 3.456, "c": 24.436}, "sites": [["Ho", "2a", 0, 0, 0], ["Y", "4e", 0, 0, 0.1999], ["Y", "4e", 0, 0, 0.4004], ["N", "2b", 0, 0, 0.5], ["N", "4e", 0, 0, 0.0994], ["N", "4e", 0, 0, 0.3001]], "relaxed_in": "r²SCAN", "before_relaxation": {"source": "a calculated one from the Alexandria database", "space_group": "I4/mmm", "cell": {"a": 3.473, "c": 24.554}, "sites": [["Ho", "2a", 0, 0, 0], ["Y", "4e", 0, 0, 0.1999], ["Y", "4e", 0, 0, 0.4004], ["N", "2b", 0, 0, 0.5], ["N", "4e", 0, 0, 0.0994], ["N", "4e", 0, 0, 0.3]]}}, "notes_on_the_results": {"notes": ["With a gap as narrow as this crystal's, r²SCAN can put the wrong valley lowest, as it does in Ge.", "Through its 6 N, Ho shares edges with 4 Ho and 8 Y, and corners with 4 Ho (Ho–N–Ho 180°) and 2 Y. Through its 6 N, Y1 shares edges with 12 Y, and corners with 1 Ho and 5 Y (Y–N–Y 180°). Through its 6 N, Y2 shares edges with 4 Ho and 8 Y, and corners with 6 Y (Y–N–Y 180°).", "The formation energy is relative to hcp Ho (taken without spin, though weak 5d moments would lower that metal by about 20 meV per atom in r²SCAN with 4f frozen), hcp Y (ferromagnetic in r²SCAN, unlike the real metal; the moments lower that metal by about 40 meV per Y atom) and N₂ molecules.", "No moments survive from a start with parallel spins.", "The band gap is indirect, from Γ to the zone-boundary point k = (0, 0, 1). At their nearest, the two edges' k-points lie 0.26 Å⁻¹ apart. The least direct gap lies at a point near k = (0, 0, 0.5). Here k is in the reciprocal axes of the conventional cell.", "At its size, the gap in r²SCAN is typically 20 to 40% too narrow, by our tests, and can be under half the real one."]}, "run_times": {"relaxation_and_ground_state": ["The learned potential PET-OMat, first guess at the structure, which DFT may not use (10 atoms): 11 s on 4 vCPUs (AMD EPYC).", "Our DFT code, r²SCAN single point, 3 runs (10 atoms): from 8 s (81 k-points, spin-polarised) to 8 s (256 k-points) on 4 vCPUs (Intel Xeon), summing to 24 s.", "Our DFT code, r²SCAN relaxation (10 atoms, 144 k-points, 5 steps): 15 s on 4 vCPUs (Intel Xeon).", "Our DFT code, r²SCAN single point with band energies, 2 runs (10 atoms, 243 k-points): 10 s (bands at 16 k-points) and 14 s (bands at 106 k-points) on 4 vCPUs (Intel Xeon).", "Together these used 4.9 vCPU-minutes."]}}